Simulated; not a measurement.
{"formula": "Na6HCl5", "space_group": "C2/m", "property": "band gap", "method": {"name": "HSE06, without phonons or spin–orbit coupling, but for the values that name the coupling", "program": "dft"}, "notes": ["HSE06's band edges were sought on its k-mesh, at points where the ground state's bands lie at or near their edges, and where its own levels pointed to a narrower gap. So a place that symmetry doesn't fix is usually taken from those bands, and is only rough.", "Coordinates of k are in the reciprocal axes of the conventional cell."], "values": {"band_gap_eV": 5.87, "gap_type": "indirect", "valence_top_at": "zone-boundary point k = (0, 1, 0.5)", "conduction_bottom_at": "near k = (0, 0.48, 0)", "least_direct_gap_eV": 6.07, "least_direct_gap_at": "near k = (0, 0.6, 0)", "band_gap_with_spin_orbit_eV": 5.87}, "structure": {"cell": {"a": 6.765, "b": 11.719, "c": 6.756, "beta": 109.48}, "sites": [["Na", "4i", 0.2362, 0, 0.7604], ["Na", "8j", 0.2399, 0.1589, 0.2425], ["H", "2a", 0, 0, 0], ["Cl", "2d", 0, 0.5, 0.5], ["Cl", "4g", 0, 0.3332, 0], ["Cl", "4h", 0, 0.1676, 0.5]], "relaxed_in": "r²SCAN", "starting_structure": "a calculated one from the Alexandria database"}, "ground_state": {"method": "r²SCAN", "program": "dft", "energy_above_hull_meV_per_atom": 21, "band_gap_eV": 5.36, "magnetic_order": "none"}, "notes_on_the_results": {"notes": ["Spin–orbit coupling doesn't change the gap in r²SCAN on this structure, and so is taken not to change HSE06's."], "on_the_method": {"known_error": "In our tests on ten ionic halides to which it gave 4 to 6 eV, HSE06 was 1.1 to 2.6 eV narrower than the measured band gap."}}, "run_times": {"this_property": ["HSE06 single point with band energies (12 atoms, 3×3×3 k-mesh, bands at 7 k-points): 13 s on 16 vCPUs (Intel Xeon).", "r²SCAN+SOC single point with band energies (12 atoms, 36 k-points, with a search for the band edges over many further k-points): 9 s on 16 vCPUs (Intel Xeon).", "Together these used 5.9 vCPU-minutes.", "Of these, the runs added for a study of the band edges with spin–orbit coupling (methods run: r²SCAN+SOC) used 2.4 vCPU-minutes.", "A calculation may also rest on runs that weren't added for it."]}}